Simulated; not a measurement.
{"formula": "SrCa2Cu9", "space_group": "R-3m", "property": "optical response and colour of a metal", "method": {"name": "r²SCAN", "program": "dft", "known_error": "In our tests on 21 metals, its reflectance near 633 nm missed the measured one by 4 percentage points in the median, but by 19 to 28 in copper, TiN and AuAl₂, and in an earlier test by 38 in VN."}, "notes": ["The spectrum is that of independent particles, without local fields or spin–orbit coupling. The free electrons' damping isn't calculated, but taken as 0.1 eV. The transitions between bands are smeared by 0.1 eV, and their lifetimes, which would smooth peaks and dips, are left out.", "A reflectance is a flat surface's at normal incidence, and the colour is that of its mirror reflection in daylight. They and ε are means over polarisations. The film is free-standing and has that mean ε, and the sunlight is AM1.5G. The sphere is far smaller than the wavelength, and a value for a range is a mean over photon energy.", "r²SCAN puts the filled d bands of Cu too high, so any transitions from them begin too low, in a true metal by some tenths of an eV.", "The lowest plasmon is taken as the first energy at which ε₁ rises through zero with an ε₂ under 2, or under 5 if that zero is sharp. The strongest peak of energy loss can lie far higher. Over 8 eV ε₁ often grazes zero, so the plasmon can be many eV wide, and another zero could have counted. Its energy hasn't been tested against measurement."], "values": {"unscreened_plasma_energy_of_free_electrons_eV": 4.25, "least_unscreened_plasma_energy_over_polarisations_eV": 3.96, "polarisation_of_plasmon_and_onset": "along c", "lowest_plasmon_eV": 8.79, "interband_onset_eV": null, "reflectance_percent": {"450 nm": 54, "550 nm": 59, "633 nm": 69, "650 nm": 72}, "permittivity_at_633_nm": {"ε1": -9.4, "ε2": 8.0}, "interband_ε2": {"0.5 eV": 112, "0.75 eV": 73, "1 eV": 33, "1.25 eV": 26, "1.5 eV": 14, "2 eV": 8.0, "3 eV": 7.3, "5 eV": 5.1}, "plasmonic_quality_−ε1/ε2_at_633_nm": 1.2, "colour_CIELAB": {"L*": 82, "a*": 4, "b*": 6, "C*": 8}, "sunlight_absorbed_by_an_opaque_piece_percent": 27, "daylight_through_a_10_nm_film_percent": 41, "width_of_hyperbolic_range_eV": 0.0, "absorption_of_a_small_sphere_in_water_um2_per_um3": {"400 to 700 nm": 29, "700 to 1350 nm": 3.0}, "mean_interband_ε2_from_800_to_2500_nm": 47}, "structure": {"cell": {"a": 5.23, "c": 24.812}, "sites": [["Sr", "3a", 0, 0, 0], ["Ca", "6c", 0, 0, 0.143], ["Cu", "3b", 0, 0, 0.5], ["Cu", "6c", 0, 0, 0.3314], ["Cu", "18h", 0.1641, 0.8359, 0.4147]], "relaxed_in": "r²SCAN", "starting_structure": "a calculated one from the Alexandria database"}, "ground_state": {"method": "r²SCAN", "program": "dft", "energy_above_hull_meV_per_atom": 41, "magnetic_order": "none"}, "notes_on_the_results": {"notes": ["The free electrons' plasma energy is 4.25 eV (4.0 across c and 4.8 along c). The plasmon is given for light polarised along c, where the crystal conducts best. With the transitions between bands, the lowest plasmon lies at 8.79 eV, where that polarisation's ε₁ rises through zero and ε₂, with the free electrons' part, is 1.6.", "Up to 8 eV, the mean ε₂ of the transitions between bands has a local peak of 5.3 at 4.8 eV. For light polarised along c, the ε₂ of the transitions between bands is already over 1 at 0.3 eV, the lowest energy that is looked at, so no onset is given. A clear window, in which it stays under 1 just above the plasmon, is looked for only where the plasmon lies under 5 eV.", "The absorption of a small sphere of it in water has no strong, clear peak between 0.5 and 5 eV, but rises to 94 μm² per μm³ by 5 eV. The sphere's plasmon needs ε₁ near −3.5 and a small ε₂."]}, "run_times": {"this_property": ["r²SCAN single point with independent-particle optics (12 atoms, 338 k-points, 169-point k-mesh for the optics, 176 bands, k·p interpolation between the k-points): 2.7 min on 4 vCPUs (Intel Xeon)."]}}